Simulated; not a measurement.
{"formula": "Y5Co2Zn", "space_group": "I4/mcm", "property": "magnetic ordering temperature, exchange couplings and magnons", "method": {"name": "r²SCAN linear response, with a classical Monte Carlo", "program": "The DFT code and UppASD 6.0.2"}, "notes": ["The spins are turned slightly, with all the electrons free to relax, and the energy is mapped on E = −Σ J e·e over pairs of unit vectors, so a positive J favours parallel spins.", "The response is on a k-mesh of 245 points, with 172 empty bands and a smearing of 0.1 eV.", "The model leaves out anisotropy, which can hold a collinear order against a small gain.", "The Curie–Weiss temperature is much rougher than an ordering temperature, and can have the wrong sign where couplings compete.", "A coupling's neighbours are the number of such pairs that an atom of its first site has, on average.", "The remaining notes are on the crystal's structure and ground state.", "r²SCAN puts the magnetic metals Cr, Fe and Co too low in energy beside many of their compounds, so one that has been made can seem unstable, most of all where that element is among its competing phases.", "r²SCAN can give a metal moments that are too large, or that the real one lacks, and can choose the wrong order."], "caution": "Some of these results are doubtful; see the notes after them.", "values": {"neel_temperature_K": null, "mean_field_temperature_K": null, "curie_weiss_temperature_K": 318, "model_keeps_the_order": false, "magnon_bandwidth_meV": null, "mean_spins_within_spheres_μB": {"Co": 1.27}, "chief_couplings": [{"pair": "Co–Co", "distance_Å": 2.26, "neighbours": 1, "spins": "parallel", "J_meV": 141.3}, {"pair": "Co–Co", "distance_Å": 4.34, "neighbours": 4, "spins": "opposed", "J_meV": -6.2}, {"pair": "Co–Co", "distance_Å": 6.13, "neighbours": 2, "spins": "parallel", "J_meV": -11.6}, {"pair": "Co–Co", "distance_Å": 6.55, "neighbours": 4, "spins": "opposed", "J_meV": 1.0}, {"pair": "Co–Co", "distance_Å": 6.98, "neighbours": 4, "spins": "opposed", "J_meV": -1.8}, {"pair": "Co–Co", "distance_Å": 7.52, "neighbours": 4, "spins": "parallel", "J_meV": -2.2}]}, "structure": {"cell": {"a": 7.521, "c": 13.599}, "sites": [["Y", "4c", 0, 0, 0], ["Y", "16l", 0.1696, 0.6696, 0.1397], ["Co", "8h", 0.3937, 0.8937, 0], ["Zn", "4a", 0, 0, 0.25]], "relaxed_in": "r²SCAN", "starting_structure": "a calculated one from the Alexandria database"}, "ground_state": {"method": "r²SCAN", "program": "dft", "energy_above_hull_meV_per_atom": 50, "magnetic_order": "antiferromagnetic"}, "notes_on_the_results": {"notes": ["With all its spins parallel, the crystal lies 55 meV per spin above this order in r²SCAN, which is far more than in the model. So its spins don't follow the model, and none of these values can be relied on.", "These values belong to the calculated collinear order, which may well not be the real one, and another order would have others. With no atom moved, an order that alternates from cell to cell lies 30 meV per Co lower than the order that the search found.", "In this calculation it is a metal.", "All of one atom's couplings add up to: Co +137 meV. In such a sum each counts as positive where it favours this order. The model fades them out between 7 and 14 Å, and each sum is of the faded ones, though the chief couplings are given whole. In the model, parallel spins lie 27 meV per spin above this order, with the structure held.", "Cooled in UppASD, the model ends in a spiral or canted state, 24 meV per spin below this order. That gain is 26.1% of the cooled state's energy. In that state the Co–Co pairs at 4.34 Å that are opposed in this order have a mean cosine of 0.00, and the Co–Co pairs at 6.13 Å that are parallel in this order have a mean cosine of −1.00.", "In a classical Monte Carlo (UppASD) the cooled state orders at 224 K, against 716 K in mean field. Since that state isn't the collinear order that was calculated, neither of its temperatures is given as a value. Couplings from small turns may not hold so far from the calculated order, so they suggest only that turning some spins would lower it.", "The remaining notes are on the crystal's structure and ground state.", "Against the structure on which the magnetic orders were first compared, the lowest one's relaxation strains the crystal by up to 4.6% and shifts atoms by up to 0.15 Å."]}, "run_times": {"this_property": ["r²SCAN single point (16 atoms, 36 k-points, spin-polarised, light settings): 24 s on 4 vCPUs (AMD EPYC).", "r²SCAN single point with exchange couplings (16 atoms, 245 k-points, spin-polarised): 40 min on 16 vCPUs (AMD EPYC).", "UppASD, classical Heisenberg Monte Carlo temperature scan with the model's ground state (4 spins and 246 couplings per cell, supercells of some thousands of spins): 29 s on 16 vCPUs (AMD EPYC).", "Together these used 11 vCPU-hours."]}}